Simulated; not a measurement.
{"material": "amorphous SiO₂/largely crystalline HfO₂ with an oxide layer of 50% Gd and 50% P", "family": "dipole layers between amorphous silica and largely crystalline hafnia", "design": {"dopant": "P", "codopant": "Gd", "share": 50}, "added_cations_1e14_per_cm2": {"Gd": 3.63, "P": 3.63}, "method": "Learned potentials made this structure. NEP89 quenched the two films, and PET-MAD relaxed them, and then, with every mass set to 25 u, melted the middle of the stack at 5000 K, held it at 3200 K for 4.5 ps, cooled it to 1400 K in 9 ps and then to 100 K, and relaxed it. r²SCAN in VASP at 420 eV (PAW, Γ point, dipole correction) then relaxed it for up to 12 steps, towards 0.12 eV/Å. Atoms tagged 0 stayed where the potentials put them, and those tagged 2 moved as one body. A threshold shift is the vacuum step of a blank, which is the same stack with a layer of HfO₂, less this stack's. The learned potential is poor for open 4f shells, so it melted Y in place of Gd, and only the DFT relaxation tells the two apart. There Gd is trivalent, with its 4f electrons held in the core, so their levels are left out of the gap. In trials with P alone, no chain of bonds joined the silica to the hafnia in 3 of 16 cells. The shift of such a cell is that of two separate faces with the oxide between them, and not of a bonded gate stack. Our DFT code has no PAW file of Eu, Gd or Yb with 4f in the core, so VASP calculated these cells. The undoped ones are our DFT code's.", "check_against_measurements": "This method missed its check: for six elements, differences between mean shifts were 0.32 V off, where 0.25 was allowed and predicting no change gives 0.44. That supports a large change's direction, and not its size. The other quantities are unchecked. Measured with Gd alone, in other stacks: about −0.35 V from a cap of unknown dose, though +0.11 V without the gate's silicon overlayer (Caraveo-Frescas et al., Applied Physics Letters, 2012). No measured shift was compared for P.", "limits": "There is no silicon channel, gate metal or fixed charge, and the layer was put at the interface by hand. The potentials have no explicit long-range electrostatics. PET-MAD's energies favour large dipoles more than r²SCAN's do, so it probably exaggerates differences between layers. The slab's free faces can set its gap. The melt's height is fixed by an assumed volume for each oxide, which the added thickness mostly repeats.", "note": "This is one small glass. Its step scatters from glass to glass by 0.6 to 1.2 V, depending on the layer, so only the mean of many is a prediction. A state's shares are of its weight inside VASP's PAW spheres, and another division would give other shares.", "zero_of_the_shifts": "The blank only adds HfO₂ to HfO₂, which should shift nothing, yet its vacuum step lies 0.26 ± 0.05 V from that of the stack with no layer, for an unknown cause. So the zero of these shifts is unsure by about that much, and those from the blank were mostly more negative than the measured ones.", "threshold_shift_of_all_cells_V": {"mean": -0.364, "standard_error": 0.089, "cells": 127, "mean_from_the_stack_with_no_layer": -0.092}, "r2SCAN": {"vacuum_step_hafnia_less_silica_eV": -0.659, "slab_gap_eV": 4.229, "highest_filled_state_shares": {"Si": 0.0, "O": 0.97, "Hf": 0.02, "P": 0.0, "Gd": 0.01}, "lowest_empty_state_shares": {"Si": 0.0, "O": 0.13, "Hf": 0.87, "P": 0.0, "Gd": 0.0}, "threshold_shift_V": -1.316, "largest_force_left_eV_per_angstrom": 0.105, "dopants": {"Gd": {"effective_coordination_number": 5.49, "oxygen_bond_angstrom": 2.308, "share_of_its_oxygens_on_Si": 0.18, "share_of_its_oxygens_on_Hf": 0.45}, "P": {"effective_coordination_number": 3.95, "oxygen_bond_angstrom": 1.544, "share_of_its_oxygens_on_Si": 0.06, "share_of_its_oxygens_on_Hf": 0.44}}, "Si_O_Si_bridges": 46, "oxygens_on_one_Si": 4, "O_O_bonds": 0}, "structure_from_the_learned_potentials": {"cell_angstrom": [10.5, 10.5, 30.0], "elements": "Si Si O O O Si O Si Si O O Si O O Si O O O O O O Si O O Si Si Si Si O O O Si O O O O Si O Si O O O O O Si O O O Si O O Si O Si O O Si O O O Si O Si O O O O O Si O Si O O O O Hf O Hf O Hf O O Hf O Hf Hf O O Hf O O O Hf O Hf O Hf O O O Hf O Hf O Hf Hf O Hf O O O O O O O O O O O O Hf O O O O Hf Hf O O Hf O O O Hf Hf Hf O Hf O O Hf O O O P O O O Gd O O O O O O O Gd O Gd O O Gd O P O P O P", "tags": "011011000100011110110110101111011001110111111100100100111010000011000100212111112222122221121212211111221112212111212121221212121222212221112211111111111111111111111111", "positions_angstrom": [[5.265, 9.789, 6.357], [7.575, 5.754, 9.412], [0.235, 6.397, 13.392], [4.364, 3.748, 6.762], [8.67, 5.246, 10.496], [9.168, 6.053, 13.882], [2.082, 4.79, 7.413], [4.171, 7.804, 8.371], [0.012, 1.104, 7.084], [3.871, 9.714, 11.966], [4.382, 6.175, 8.09], [0.307, 8.926, 6.093], [2.952, 1.602, 7.567], [10.401, 2.002, 13.692], [9.35, 9.069, 11.381], [10.281, 3.571, 11.51], [5.588, 3.328, 13.05], [5.263, 8.869, 7.735], [8.726, 6.666, 15.252], [9.606, 0.058, 12.032], [6.665, 4.502, 8.883], [3.975, 8.134, 11.599], [1.79, 2.935, 9.306], [0.81, 10.486, 6.196], [0.183, 0.404, 13.257], [8.231, 9.89, 6.33], [1.027, 7.01, 12.09], [6.954, 7.312, 11.893], [9.877, 3.578, 17.177], [1.647, 0.393, 12.594], [0.596, 0.721, 8.582], [6.624, 2.255, 12.44], [9.401, 4.382, 13.988], [3.448, 6.298, 5.721], [4.139, 8.991, 5.431], [7.874, 8.655, 11.922], [2.978, 0.553, 11.711], [6.745, 2.488, 10.838], [2.056, 1.378, 8.9], [2.634, 7.337, 12.211], [9.333, 8.541, 9.846], [0.052, 10.074, 14.621], [6.753, 6.783, 10.354], [6.224, 0.76, 12.97], [10.209, 4.812, 10.444], [3.212, 4.524, 13.062], [1.498, 8.148, 5.302], [10.365, 4.466, 8.889], [9.607, 3.164, 12.894], [6.758, 9.815, 5.671], [2.825, 8.132, 7.512], [5.836, 3.404, 9.817], [8.307, 6.558, 8.182], [2.994, 7.885, 5.905], [4.006, 7.98, 9.974], [2.711, 0.543, 10.097], [4.153, 3.537, 12.255], [8.932, 0.849, 6.721], [0.234, 8.384, 11.883], [9.318, 9.075, 5.403], [3.603, 5.219, 6.982], [0.397, 2.699, 6.974], [4.455, 2.186, 7.369], [5.073, 0.924, 6.532], [4.655, 4.051, 10.742], [0.768, 5.956, 10.873], [5.297, 2.321, 8.768], [10.45, 8.149, 7.511], [1.056, 3.74, 8.082], [5.366, 7.558, 12.283], [9.045, 8.014, 8.34], [8.076, 9.159, 7.763], [2.148, 5.668, 24.639], [9.122, 1.716, 21.0], [9.143, 5.668, 24.635], [10.487, 9.882, 16.654], [3.894, 2.426, 19.308], [3.739, 5.752, 20.662], [4.246, 3.839, 15.902], [7.278, 0.413, 17.356], [9.136, 2.859, 24.695], [2.142, 0.418, 24.645], [0.394, 1.71, 24.273], [0.398, 0.456, 22.689], [5.878, 3.06, 19.163], [9.15, 9.547, 23.175], [9.148, 0.419, 24.646], [0.394, 3.182, 22.886], [3.895, 6.958, 24.271], [5.767, 1.773, 17.526], [9.302, 6.85, 20.175], [5.645, 8.108, 24.698], [7.177, 5.954, 20.275], [5.641, 0.417, 24.631], [0.578, 5.738, 20.54], [7.403, 0.451, 22.688], [2.146, 4.295, 23.167], [9.462, 4.397, 21.025], [2.18, 4.462, 21.096], [1.795, 2.778, 17.208], [7.443, 0.652, 20.687], [5.522, 9.778, 20.98], [9.141, 4.293, 23.169], [7.381, 5.704, 22.689], [9.39, 3.099, 19.489], [3.983, 0.819, 20.562], [5.98, 9.315, 17.146], [5.638, 4.298, 23.171], [2.148, 2.86, 24.695], [7.584, 4.378, 19.216], [2.145, 8.11, 24.697], [5.25, 7.046, 20.241], [8.724, 8.924, 17.055], [5.848, 1.854, 20.821], [7.4, 8.428, 22.886], [10.432, 9.858, 18.805], [5.64, 5.666, 24.649], [2.177, 10.34, 20.982], [3.883, 0.449, 22.683], [0.56, 2.032, 19.46], [5.646, 9.539, 23.168], [5.638, 2.858, 24.695], [2.166, 6.929, 20.408], [3.896, 8.424, 22.878], [7.115, 0.982, 15.28], [3.89, 1.708, 24.265], [0.309, 0.442, 20.511], [3.892, 3.172, 22.87], [5.563, 4.585, 20.899], [7.394, 6.957, 24.273], [0.398, 8.428, 22.876], [0.4, 5.705, 22.684], [7.388, 3.178, 22.876], [8.897, 8.529, 19.148], [0.398, 6.962, 24.267], [2.147, 9.546, 23.169], [3.9, 5.701, 22.687], [5.279, 8.733, 18.991], [8.098, 2.575, 13.018], [4.137, 10.382, 18.845], [7.391, 1.712, 24.267], [9.15, 8.108, 24.698], [0.726, 4.666, 18.76], [7.749, 1.865, 18.924], [5.991, 0.219, 14.466], [6.373, 9.244, 14.47], [7.873, 6.309, 12.838], [3.522, 8.024, 17.944], [3.63, 1.415, 17.137], [1.338, 5.03, 16.29], [1.002, 8.041, 17.141], [5.192, 4.713, 18.029], [7.186, 7.304, 18.7], [5.323, 6.054, 15.88], [4.646, 0.612, 15.015], [6.82, 4.041, 16.191], [3.047, 5.562, 14.985], [7.288, 9.833, 19.163], [8.514, 2.814, 15.611], [9.181, 1.001, 16.75], [3.629, 1.99, 12.047], [6.975, 7.71, 16.023], [2.903, 7.71, 15.548], [2.488, 8.403, 16.853], [2.288, 9.988, 16.703], [0.892, 3.996, 17.318], [9.084, 9.614, 21.003], [5.433, 4.625, 16.497]]}, "structure_after_r2SCAN": {"cell_angstrom": [10.5, 10.5, 30.0], "elements": "Si Si O O O Si O Si Si O O Si O O Si O O O O O O Si O O Si Si Si Si O O O Si O O O O Si O Si O O O O O Si O O O Si O O Si O Si O O Si O O O Si O Si O O O O O Si O Si O O O O Hf O Hf O Hf O O Hf O Hf Hf O O Hf O O O Hf O Hf O Hf O O O Hf O Hf O Hf Hf O Hf O O O O O O O O O O O O Hf O O O O Hf Hf O O Hf O O O Hf Hf Hf O Hf O O Hf O O O P O O O Gd O O O O O O O Gd O Gd O O Gd O P O P O P", "tags": "011011000100011110110110101111011001110111111100100100111010000011000100212111112222122221121212211111221112212111212121221212121222212221112211111111111111111111111111", "positions_angstrom": [[5.265, 9.789, 6.357], [7.578, 5.753, 9.412], [0.28, 6.391, 13.342], [4.364, 3.748, 6.762], [8.677, 5.253, 10.498], [9.232, 6.045, 13.857], [2.082, 4.79, 7.413], [4.171, 7.804, 8.371], [0.012, 1.104, 7.084], [3.906, 9.696, 11.947], [4.382, 6.175, 8.09], [0.307, 8.926, 6.093], [2.952, 1.602, 7.567], [10.457, 1.995, 13.609], [9.365, 9.078, 11.35], [10.315, 3.57, 11.459], [5.626, 3.304, 12.999], [5.263, 8.869, 7.735], [8.861, 6.61, 15.262], [9.627, 0.089, 11.925], [6.665, 4.502, 8.883], [4.0, 8.118, 11.594], [1.793, 2.933, 9.304], [0.81, 10.486, 6.196], [0.215, 0.41, 13.145], [8.231, 9.89, 6.33], [1.05, 7.027, 12.05], [6.974, 7.32, 11.895], [9.959, 3.606, 16.993], [1.675, 0.401, 12.49], [0.596, 0.721, 8.582], [6.671, 2.246, 12.371], [9.441, 4.379, 13.91], [3.448, 6.298, 5.721], [4.139, 8.991, 5.431], [7.895, 8.662, 11.9], [3.032, 0.535, 11.659], [6.807, 2.508, 10.781], [2.056, 1.378, 8.9], [2.656, 7.327, 12.197], [9.342, 8.527, 9.833], [0.091, 10.029, 14.465], [6.772, 6.79, 10.355], [6.282, 0.73, 12.82], [10.219, 4.83, 10.432], [3.215, 4.494, 12.972], [1.498, 8.148, 5.302], [10.365, 4.466, 8.889], [9.649, 3.154, 12.839], [6.758, 9.815, 5.671], [2.825, 8.132, 7.512], [5.855, 3.403, 9.798], [8.307, 6.558, 8.182], [2.994, 7.885, 5.905], [4.012, 7.978, 9.967], [2.759, 0.521, 10.048], [4.184, 3.512, 12.21], [8.932, 0.849, 6.721], [0.251, 8.398, 11.855], [9.318, 9.075, 5.403], [3.603, 5.219, 6.982], [0.397, 2.699, 6.974], [4.455, 2.186, 7.369], [5.073, 0.924, 6.532], [4.679, 4.051, 10.711], [0.778, 5.982, 10.828], [5.297, 2.321, 8.768], [10.45, 8.149, 7.511], [1.056, 3.74, 8.082], [5.377, 7.519, 12.27], [9.045, 8.014, 8.34], [8.076, 9.159, 7.763], [2.312, 5.71, 24.362], [9.291, 1.755, 20.756], [9.308, 5.709, 24.358], [10.578, 9.93, 16.488], [4.054, 2.501, 19.092], [3.904, 5.742, 20.36], [4.261, 3.909, 15.804], [7.399, 0.42, 17.167], [9.301, 2.9, 24.418], [2.307, 0.459, 24.368], [0.559, 1.751, 23.996], [0.563, 0.497, 22.412], [6.04, 3.099, 18.951], [9.314, 9.588, 22.898], [9.313, 0.46, 24.37], [0.558, 3.224, 22.61], [4.06, 6.999, 23.994], [5.944, 1.851, 17.286], [9.43, 6.885, 19.96], [5.809, 8.149, 24.421], [7.322, 5.984, 20.046], [5.805, 0.459, 24.354], [0.735, 5.782, 20.299], [7.568, 0.492, 22.412], [2.311, 4.337, 22.89], [9.621, 4.436, 20.772], [2.327, 4.501, 20.836], [1.878, 2.851, 16.962], [7.62, 0.702, 20.44], [5.665, 9.816, 20.732], [9.305, 4.334, 22.892], [7.546, 5.746, 22.412], [9.545, 3.13, 19.264], [4.138, 0.881, 20.321], [6.095, 9.358, 16.966], [5.803, 4.339, 22.894], [2.312, 2.901, 24.419], [7.726, 4.419, 18.977], [2.31, 8.151, 24.42], [5.398, 7.072, 20.022], [8.838, 8.958, 16.864], [6.013, 1.883, 20.564], [7.564, 8.47, 22.609], [10.539, 9.897, 18.597], [5.805, 5.707, 24.372], [2.34, 10.392, 20.712], [4.048, 0.49, 22.407], [0.714, 2.061, 19.203], [5.81, 9.581, 22.891], [5.802, 2.899, 24.419], [2.341, 6.922, 20.096], [4.061, 8.466, 22.601], [7.197, 0.916, 15.099], [4.055, 1.75, 23.988], [0.469, 0.485, 20.263], [4.057, 3.214, 22.593], [5.739, 4.61, 20.666], [7.559, 6.999, 23.996], [0.563, 8.47, 22.599], [0.564, 5.747, 22.407], [7.552, 3.219, 22.599], [9.023, 8.557, 18.937], [0.563, 7.003, 23.99], [2.311, 9.587, 22.892], [4.064, 5.743, 22.41], [5.4, 8.786, 18.807], [8.136, 2.58, 12.968], [4.32, 10.465, 18.613], [7.555, 1.753, 23.99], [9.315, 8.149, 24.422], [0.824, 4.702, 18.535], [7.908, 1.904, 18.693], [6.058, 0.171, 14.307], [6.404, 9.198, 14.298], [7.896, 6.337, 12.862], [3.63, 8.122, 17.759], [3.742, 1.5, 16.903], [1.349, 5.098, 16.077], [1.116, 8.086, 16.982], [5.219, 4.798, 17.932], [7.312, 7.343, 18.477], [5.266, 6.146, 15.786], [4.723, 0.6, 14.846], [6.812, 4.207, 16.061], [3.056, 5.68, 14.822], [7.428, 9.859, 18.953], [8.467, 2.885, 15.532], [9.284, 1.026, 16.558], [3.693, 1.962, 11.99], [7.052, 7.674, 15.907], [2.997, 7.857, 15.361], [2.581, 8.494, 16.687], [2.347, 10.072, 16.557], [0.964, 4.043, 17.1], [9.233, 9.66, 20.761], [5.413, 4.728, 16.394]]}, "run_times": ["melt and quench of 2 cells with the learned potential PET-MAD, 64 runs (168 atoms): 2,026 to 5,715 s each on 4 vCPUs (AMD EPYC, Intel Xeon).", "r²SCAN relaxation in VASP, 127 runs (168 atoms): 1,042 to 12,945 s each on 16 vCPUs (AMD EPYC, Intel Xeon).", "HSE06 single point in VASP, 4 runs (168 atoms): 2,112 to 3,821 s each on 16 vCPUs (AMD EPYC)."]}